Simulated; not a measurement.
{"formula": "MoSb2S", "space_group": "C2/m", "property": "surface energy and work function", "of": {"face": "(1 0 0)", "terminations": ["S, with Sb at 0.31 Å beneath it as cut", "Sb, with Sb at 0.82 Å, S at 3.30 Å and Sb at 3.61 Å beneath it as cut"]}, "method": {"name": "r²SCAN on a slab", "program": "dft", "known_error": "In our r²SCAN tests, work functions were 0.2 eV too low on average and up to 0.7 (37 faces of 16 crystals), and five elements' mean surface energies within 21% of measurement; compounds' are untested."}, "notes": ["The surface stress is rough: in our test on one face of a metal, it went from 0.8 to 1.9 N/m with the mesh and the thickness.", "The cut breaks 4.7 Sb–Sb (2.87 Å) bonds per nm², for the two new faces together.", "The slab's two sides differ, so its energy and stress are their means, and any pair of numbers is in the order of the terminations.", "The slab is bare and stoichiometric. A learned potential (PET-OMat) chose its cut and starting positions, from which r²SCAN relaxed it, with its middle held. A reconstruction may have been missed, and no other thickness was tried.", "The values leave out spin–orbit coupling."], "values": {"mean_surface_energy_J_per_m2": 0.46, "work_function_eV": [5.31, 4.42], "mean_tensile_surface_stress_averaged_over_directions_N_per_m": 0.7, "outer_atoms_move_out_from_slab_middle_A": [{"S": 0.01}, {"Sb": 0.27}]}, "structure": {"cell": {"a": 36.885, "b": 6.446, "c": 6.583, "beta": 94.29}, "sites": [["Mo", "4i", 0.122, 0, 0.3278], ["Mo", "4i", 0.3779, 0, 0.6715], ["Mo", "8j", 0.1279, 0.2505, 0.6671], ["Sb", "4i", 0.0109, 0, 0.7971], ["Sb", "4i", 0.0863, 0, 0.9222], ["Sb", "4i", 0.4137, 0, 0.078], ["Sb", "4i", 0.4893, 0, 0.2032], ["Sb", "8j", 0.1629, 0.2503, 0.0729], ["Sb", "8j", 0.2389, 0.2256, 0.203], ["S", "4i", 0.1714, 0, 0.5831], ["S", "4i", 0.3285, 0, 0.4174], ["S", "8j", 0.0784, 0.25, 0.4125]], "relaxed_in": "r²SCAN", "starting_structure": "a measured one from the Crystallography Open Database", "slab": {"atoms": 32, "thickness_A": 18.4, "surface_cell": {"a": 6.45, "b": 6.58, "gamma": 90.0}}}, "ground_state": {"method": "r²SCAN", "program": "dft", "energy_above_hull_meV_per_atom": 0, "magnetic_order": "none"}, "notes_on_the_results": {"notes": ["Another cut of this face gives 0.43 J/m², as the mean of its two sides."]}, "run_times": {"this_property": ["The learned potential PET-OMat, first guess at the structure, which DFT may not use (32 atoms): 13 s on 4 vCPUs (AMD EPYC).", "The learned potential PET-OMat, screening and relaxations of candidate slabs, 4 runs: from 2.0 min (at most 112 atoms, 1 face) to 6.4 min (at most 112 atoms, 13 faces) on 16 vCPUs, summing to 14 min.", "r²SCAN relaxation in a fixed cell, 4 runs (cell with vacuum): from 54 s (32 atoms, 36 k-points, 7 steps) to 3.3 min (96 atoms, 12 k-points, 5 steps) on 16 vCPUs (AMD EPYC), summing to 9.4 min.", "r²SCAN single point, 8 runs: from 67 s (32 atoms, 270 k-points) to 3.8 min (96 atoms, 27 k-points, cell with vacuum) on 16 vCPUs (AMD EPYC), summing to 18 min.", "Together these used 11 vCPU-hours.", "These runs were for 4 cuts of its faces together."]}}